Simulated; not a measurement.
{"formula": "Mg4Mn5Te3O18", "space_group": "C2/c", "property": "relaxed structure and formation energy", "method": {"name": "r²SCAN+U (U = 1.7 eV on Mn)", "program": "dft", "known_error": "On oxides and halides with a U in our tests, it missed measured formation enthalpies by 0.03 eV per atom and volumes by 1% on average. Its competing phases and elements may have used any of our builds. Put on one zero, their energies agreed within 0.13 meV per atom in nine of ten, but about one magnetic run in fifty ended in another state."}, "notes": ["The values with spin–orbit coupling rest on a further run, with no atom moved and the spins started along c. All the others leave it out.", "The hull is built from a list of measured and predicted phases of these elements, in the same method. Most of those were relaxed by a learned potential and then loosely by DFT, which in a few left the potential's cell as it was.", "The energies of the metals with a U, and of O₂, F₂ and Cl₂, each have a shift that is fitted to measured formation enthalpies.", "A label such as Mg1 counts that element's sites, in the structure's order.", "The formation energy is relative to hcp Mg, Mn's fitted energy, trigonal Te and O₂'s fitted energy.", "In our tests on oxides of divalent Mn or Ni, the gap in r²SCAN with a U was mostly too narrow, by up to 1.8 eV.", "r²SCAN+U can choose the wrong magnetic order, or give one to a crystal that really has none."], "structure": {"cell": {"a": 15.186, "b": 8.923, "c": 10.546, "beta": 92.18}, "sites": [["Mg", "8f", 0.0262, 0.3496, 0.0526], ["Mg", "8f", 0.2038, 0.143, 0.9269], ["Mn", "4e", 0, 0.801, 0.25], ["Mn", "8f", 0.1409, 0.14, 0.2533], ["Mn", "8f", 0.1605, 0.2656, 0.5581], ["Te", "4a", 0, 0, 0], ["Te", "8f", 0.1631, 0.4994, 0.8063], ["O", "8f", 0.0651, 0.1619, 0.4244], ["O", "8f", 0.0723, 0.0281, 0.6509], ["O", "8f", 0.0754, 0.1602, 0.9435], ["O", "8f", 0.0758, 0.4945, 0.4344], ["O", "8f", 0.1033, 0.3418, 0.7162], ["O", "8f", 0.1043, 0.3515, 0.2022], ["O", "8f", 0.2223, 0.3383, 0.3934], ["O", "8f", 0.2366, 0.3547, 0.9016], ["O", "8f", 0.2537, 0.4877, 0.6806]], "relaxed_in": "r²SCAN+U (U = 1.7 eV on Mn)", "before_relaxation": {"source": "a calculated one from the Materials Project", "space_group": "C2/c", "cell": {"a": 15.331, "b": 9.033, "c": 10.716, "beta": 93.15}, "sites": [["Mg", "8f", 0.0259, 0.3473, 0.0502], ["Mg", "8f", 0.2049, 0.1388, 0.9276], ["Mn", "4e", 0, 0.8105, 0.25], ["Mn", "8f", 0.1407, 0.1439, 0.26], ["Mn", "8f", 0.1636, 0.2872, 0.5582], ["Te", "4a", 0, 0, 0], ["Te", "8f", 0.1623, 0.4976, 0.8057], ["O", "8f", 0.0676, 0.1651, 0.4335], ["O", "8f", 0.0686, 0.0193, 0.6568], ["O", "8f", 0.0761, 0.1585, 0.944], ["O", "8f", 0.0779, 0.4924, 0.4381], ["O", "8f", 0.0998, 0.342, 0.7166], ["O", "8f", 0.1027, 0.3522, 0.2024], ["O", "8f", 0.2253, 0.3402, 0.39], ["O", "8f", 0.2367, 0.3515, 0.8997], ["O", "8f", 0.2491, 0.4795, 0.6741]]}}, "values": {"formation_energy_eV_per_atom": -2.041, "energy_above_hull_meV_per_atom": 44, "band_gap_eV": 1.69, "gap_is_direct": true, "least_direct_gap_eV": 1.69, "density_g_per_cm3": 4.85, "volume_Å3_per_atom": 11.9, "magnetic_order": "antiferromagnetic", "kind_of_order_is_decided_in_this_method": true, "net_moment_μB_per_formula_unit": 0.0, "formation_energy_with_spin_orbit_eV_per_atom": -2.033, "band_gap_with_spin_orbit_eV": 1.7, "dimensions_of_bonding": 3, "is_polar": false, "nearest_neighbours_Å": {"Te–O": 1.91, "Mg–O": 1.92, "Mn–O": 2.03}, "neighbours": {"Mg1": "5 O (1 at 1.94, 2 at 2.03 and 2 at 2.19 Å) [MgO₅ square pyramid]", "Mg2": "4 O (1 at 1.92, 2 at 1.97 and 1 at 1.99 Å) [MgO₄, with angles of 90 to 121°]", "Mn1": "6 O (2 at 2.06, 2 at 2.17 and 2 at 2.33 Å)", "Mn2": "6 O (4 at 2.03 to 2.19 and 2 at 2.52 to 2.59 Å) [MnO₆ octahedron, uneven bonds, angles 69 to 114°]", "Mn3": "7 O (4 at 2.03 to 2.19 and 3 at 2.71 to 2.73 Å)", "Te1 and Te2": "6 O at 1.91 to 1.96 Å [TeO₆ octahedron, angles 84 to 96°]", "O1": "1 Te at 1.94 Å, 2 Mn at 2.19 Å and 1 Mg at 2.19 Å", "O2 and O7": "1 Te at 1.92 Å and 3 Mn (2 at 2.05 to 2.17 and 1 at 2.59 to 2.71 Å)", "O3 and O8": "1 Te at 1.94 to 1.96 Å, 2 Mg at 1.97 to 2.19 Å and 1 Mn at 2.33 to 2.52 Å", "O4": "1 Te at 1.93 Å, 2 Mg at 2.03 Å and 1 Mn at 2.72 Å", "O5": "1 Te at 1.91 Å and 2 Mn at 2.03 and 2.06 Å", "O6": "1 Te at 1.92 Å, 1 Mg at 1.94 Å and 1 Mn at 2.03 Å", "O9": "1 Mg at 1.92 Å, 1 Te at 1.95 Å and 2 Mn at 2.06 and 2.73 Å"}, "shortest_distances_of_other_pairs_Å": {"Mg–Mg": 2.8, "Mn–Mn": 3.04, "Mg–Mn": 3.12}, "lowest_mixture_of_other_formulas": [{"formula": "Mg2Te3O8", "space_group": "C2/c", "share_of_atoms": 0.309, "formation_energy_eV_per_atom": -1.833, "structure_is_from": "the Materials Project"}, {"formula": "Mg3TeO6", "space_group": "R-3", "share_of_atoms": 0.286, "formation_energy_eV_per_atom": -2.425, "structure_is_from": "the Materials Project"}, {"formula": "Mn2O3", "space_group": "Pbca", "share_of_atoms": 0.238, "formation_energy_eV_per_atom": -2.018, "structure_is_from": "the Materials Project"}, {"formula": "Mn3O4", "space_group": "I4_1/amd", "share_of_atoms": 0.167, "formation_energy_eV_per_atom": -2.061}], "energy_above_that_mixture_meV_per_atom": 44}, "notes_on_the_results": {"notes": ["DFT reaches this structure both by itself and after a learned potential has taken the relaxation's first steps. No distortion of lower symmetry was looked for, except any that an order of spins or orbitals brings, so the crystal may be unstable against one.", "Through its 5 O, Mg1 shares edges with 1 Mg, 1 Mn and 1 Te, and corners with 1 Mg (Mg–O–Mg 118°), 4 Mn and 3 Te. Through its 4 O, Mg2 shares an edge with 1 Mg, and corners with 1 Mg (Mg–O–Mg 118°), 5 Mn and 4 Te. Through its 6 O, Mn1 shares edges with 2 Mn and 2 Te, and corners with 4 Mg, 2 Mn (Mn–O–Mn 120°) and 2 Te. Through its 6 O, Mn2 shares edges with 2 Mn and 2 Te, and corners with 5 Mg, 2 Mn (Mn–O–Mn 120°) and 2 Te. Through its 7 O, Mn3 shares edges with 1 Mg, 4 Mn and 3 Te, and corners with 2 Mg, 1 Mn and 1 Te. Through its 6 O, Te1 shares edges with 2 Mg and 4 Mn, and corners with 2 Mg and 4 Mn. Through its 6 O, Te2 shares edges with 4 Mn, and corners with 6 Mg and 2 Mn.", "No other structure of this formula was found to lie lower.", "Occupations of the d shells' natural orbitals, out of 1 for each spin, with U = 1.7 eV on Mn: Mn1, majority 1.00 × 2, 0.99 × 2, 0.98 and minority 0.10, 0.07, 0.04, 0.03 × 2; Mn2, majority 1.00 × 2, 0.99 × 2, 0.98 and minority 0.09, 0.07, 0.05, 0.03, 0.02; Mn3, majority 1.00 × 2, 0.99 × 2, 0.98 and minority 0.09, 0.06 × 2, 0.03 × 2.", "The band gap is direct, at Γ."]}, "run_times": {"relaxation_and_ground_state": ["The learned potential PET-OMat, first guess at the structure, which DFT may not use (60 atoms): 19 s on 4 vCPUs (AMD EPYC).", "r²SCAN+U single point, 31 runs (spin-polarised): from 43 s (60 atoms, 16 k-points, light settings) to 4.7 min (60 atoms, 60 k-points) on 4 vCPUs, summing to 45 min.", "r²SCAN+U single point, 51 runs (spin-polarised, light settings): from 18 s (60 atoms, 16 k-points) to 75 s (120 atoms, 8 k-points) on 16 vCPUs, summing to 30 min.", "r²SCAN+U single point, 5 runs (60 atoms, spin-polarised): from 3 s (16 k-points, light settings) to 8 s (60 k-points) on one H100 GPU, summing to 24 s.", "r²SCAN+U relaxation, 4 runs (60 atoms, spin-polarised): from 42 s (18 k-points, 7 steps) to 5.3 min (60 k-points, 6 steps) on 16 vCPUs (AMD EPYC), summing to 11 min.", "r²SCAN+U single point with band energies (60 atoms, 60 k-points, bands at 50 k-points, spin-polarised): 7.8 min on 16 vCPUs (Intel Xeon).", "r²SCAN+U single point with band energies, 2 runs (60 atoms, spin-polarised): 27 s (16 k-points, bands at 10 k-points) and 74 s (60 k-points, bands at 20 k-points) on 16 vCPUs (AMD EPYC).", "r²SCAN+U+SOC single point with band energies (60 atoms, 16 k-points, bands at 10 k-points): 8 s on one H100 GPU.", "Together these used 17 vCPU-hours and 32 s of an H100."]}}